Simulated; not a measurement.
{"formula": "Rb3NaAg2Sb2", "space_group": "Pm", "property": "refractive index and optical absorption", "method": {"name": "r²SCAN+rVV10 by independent particles, moved to HSE06's gap, without excitons, local fields, phonons or spin–orbit coupling", "program": "dft", "known_error": "In our tests on 54 crystals with direct gaps over 1.2 eV, it missed the refractive index measured below the gap by 3% on average, while Abbe numbers were about a quarter too high, and absorption near the edge was often only half the measured."}, "notes": ["If p, d or f levels of Sb form a band edge, spin–orbit coupling mixes them, which can brighten a weak or forbidden transition, though not one that parity forbids, and can shrink the spread between polarisations.", "The onsets share the error of HSE06's gap. In our tests on 80 compounds of Cu or Ag, HSE06 missed the measured gap by 0.35 eV on average, and was usually too narrow.", "The remaining notes are on the crystal's structure and ground state.", "The gap in r²SCAN+rVV10 is typically 20 to 30% too narrow, by our tests."], "caution": "Some of these results are doubtful; see the notes after them.", "values": {"refractive_index_at_long_wavelengths": 2.71, "electronic_permittivity": 7.36, "refractive_index_at_589_nm": 3.72, "refractive_index_at_589_nm_by_polarisation": {"at 36° from c": 2.95, "at 49° from a": 3.92, "along b": 4.18}, "birefringence_at_long_wavelengths": 0.449, "birefringence_at_589_nm": 1.226, "abbe_number": null, "onset_of_direct_absorption_at_1_per_μm_eV": 1.91, "onset_above_band_gap_eV": 0.42, "onset_of_direct_absorption_at_10_per_μm_eV": 2.17, "direct_absorption_at_589_nm_per_μm": 7.2, "efficiency_of_an_ideal_solar_cell_0.5_μm_thick_by_direct_absorption_percent": 19.7}, "structure": {"cell": {"a": 6.447, "b": 6.161, "c": 7.113, "beta": 103.3}, "sites": [["Rb", "1a", 0, 0, 0], ["Rb", "1a", 0.3707, 0, 0.6761], ["Rb", "1b", 0.1056, 0.5, 0.3576], ["Na", "1b", 0.7384, 0.5, 0.6705], ["Ag", "2c", 0.5543, 0.2447, 0.1935], ["Sb", "1a", 0.8134, 0, 0.4631], ["Sb", "1b", 0.3323, 0.5, 0.9114]], "relaxed_in": "r²SCAN+rVV10", "starting_structure": "a calculated one from the Open Quantum Materials Database"}, "ground_state": {"method": "r²SCAN+rVV10", "program": "dft", "energy_above_hull_meV_per_atom": 29, "magnetic_order": "none"}, "notes_on_the_results": {"notes": ["Every transition is moved up by 0.27 eV, which makes the least direct gap 1.69 eV, as in HSE06. The band gap in HSE06 is 1.49 eV, and without phonons nothing is absorbed between the two.", "The transition across r²SCAN+rVV10's least direct gap, at Γ, is weak: its Kane energy 2|p|²/m is 0.13 eV, as a mean over polarisations. The first transition at that point whose mean Kane energy is 1 eV or more lies 0.22 eV higher.", "Some polarisation reaches 1 per μm at 1.88 eV, and at 2.04 eV all of them do, a spread of 0.16 eV. The first polarisation lies along b and the last at 31° from a, 90° apart.", "Up to 9 eV, the mean ε₂, smoothed by 0.1 eV, has peaks of 13 at 3.0 eV and 6.8 at 4.7 eV.", "Light of 589 nm lies above the direct gap, so the index there is the real part of a complex one, which we haven't tested and which can change fast with the wavelength. The mean index rises by 0.3224 from 656 to 486 nm, for an Abbe number of 8.4, which doesn't count, since the crystal absorbs at or near those wavelengths.", "Sunlight (AM1.5G) offers 29.4 mA/cm² above the band gap of 1.49 eV, of which a film 500 nm thick on a mirror, with no reflection at its front, absorbs 18.1 by direct transitions. With only the radiative loss of a perfect absorber with that gap, a film's efficiency would be 19.7%.", "Spin–orbit coupling, which is left out, narrows the least direct gap by 0.05 eV, and may move the onsets by as much."]}, "run_times": {"this_property": ["HSE06 single point (8 atoms, 64 k-points): 35 s on 16 vCPUs (Intel Xeon).", "r²SCAN+rVV10 single point with independent-particle optics (8 atoms, 60 k-points, 30-point k-mesh for the optics, 100 bands, k·p interpolation between the k-points): 70 s on 4 vCPUs (Intel Xeon).", "r²SCAN+rVV10 single point with independent-particle optics (8 atoms, 60 k-points, 1 k-point for the optics, 14 empty bands): 62 s on 4 vCPUs (Intel Xeon).", "Together these used 18 vCPU-minutes."]}}